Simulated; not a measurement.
{"formula": "HfTiRh2Sb2", "space_group": "Pm", "property": "refractive index and optical absorption", "method": {"name": "r²SCAN by independent particles, moved to HSE06's gap, without excitons, local fields, phonons or spin–orbit coupling", "program": "dft", "known_error": "In our tests on 54 crystals with direct gaps over 1.2 eV, it missed the refractive index measured below the gap by 3% on average, while Abbe numbers were about a quarter too high, and absorption near the edge was often only half the measured."}, "notes": ["If p, d or f levels of Sb form a band edge, spin–orbit coupling mixes them, which can brighten a weak or forbidden transition, though not one that parity forbids.", "The onsets share the error of HSE06's gap. In our tests on 13 compounds of Ru, Rh or Os without moments, to which it gave under 2.3 eV, HSE06's gap was always wider than the measured one, by 0.35 eV on average."], "caution": "Some of these results are doubtful; see the notes after them.", "values": {"refractive_index_at_long_wavelengths": 3.88, "electronic_permittivity": 15.1, "refractive_index_at_589_nm": 5.07, "refractive_index_at_589_nm_by_polarisation": {"nearly perpendicular to the ab plane": 5.03, "at 7° from a": 5.08, "along b": 5.09}, "birefringence_at_long_wavelengths": 0.012, "birefringence_at_589_nm": 0.062, "abbe_number": null, "onset_of_direct_absorption_at_1_per_μm_eV": 1.97, "onset_above_band_gap_eV": 0.52, "onset_of_direct_absorption_at_10_per_μm_eV": 2.31, "direct_absorption_at_589_nm_per_μm": 3.1, "efficiency_of_an_ideal_solar_cell_0.5_μm_thick_by_direct_absorption_percent": 17.5}, "structure": {"cell": {"a": 8.75, "b": 4.378, "c": 13.124, "beta": 109.47}, "sites": [["Hf", "1a", 0, 0, 0], ["Hf", "1a", 0.2508, 0, 0.4985], ["Hf", "1a", 0.5014, 0, 0], ["Hf", "1b", 0.1243, 0.5, 0.7483], ["Ti", "1a", 0.7482, 0, 0.4968], ["Ti", "1b", 0.3766, 0.5, 0.2499], ["Ti", "1b", 0.6246, 0.5, 0.7467], ["Ti", "1b", 0.8749, 0.5, 0.2499], ["Rh", "1a", 0.1868, 0, 0.8744], ["Rh", "1a", 0.4402, 0, 0.372], ["Rh", "1a", 0.6873, 0, 0.8707], ["Rh", "1a", 0.9338, 0, 0.3731], ["Rh", "1b", 0.0637, 0.5, 0.1287], ["Rh", "1b", 0.3173, 0.5, 0.6243], ["Rh", "1b", 0.5662, 0.5, 0.128], ["Rh", "1b", 0.8075, 0.5, 0.6205], ["Sb", "1a", 0.1258, 0, 0.251], ["Sb", "1a", 0.3778, 0, 0.7489], ["Sb", "1a", 0.6263, 0, 0.2502], ["Sb", "1a", 0.8703, 0, 0.7449], ["Sb", "1b", 0.2518, 0.5, 0.0028], ["Sb", "1b", 0.5015, 0.5, 0.496], ["Sb", "1b", 0.7504, 0.5, 0.9987], ["Sb", "1b", 0.9965, 0.5, 0.4972]], "relaxed_in": "r²SCAN", "starting_structure": "a calculated one from the Open Quantum Materials Database"}, "ground_state": {"method": "r²SCAN", "program": "dft", "energy_above_hull_meV_per_atom": 7, "magnetic_order": "none"}, "notes_on_the_results": {"notes": ["Every transition is moved up by 0.34 eV, which makes the least direct gap 1.47 eV, as in HSE06. The band gap in HSE06 is 1.45 eV, and without phonons nothing is absorbed between the two.", "The transition across r²SCAN's least direct gap, at Γ, is weak: its Kane energy 2|p|²/m is 0.02 eV, as a mean over polarisations. That is summed over the 3 transitions within about 0.03 eV of the lowest. The first transition at that point whose mean Kane energy is 1 eV or more lies 1.16 eV higher.", "Direct absorption that is under 1 per μm, but can still matter in a thick piece, begins at the least direct gap of 1.47 eV.", "The polarisations' onsets lie close together: their spread, from where one reaches 1 per μm to where all do, is 0.04 eV.", "Up to 8 eV, the mean ε₂, smoothed by 0.1 eV, has peaks of 30 at 2.9 eV and 17 at 4.7 eV.", "Light of 589 nm lies above the direct gap, so the index there is the real part of a complex one, which we haven't tested and which can change fast with the wavelength. The mean index rises by 1.3960 from 656 to 486 nm, for an Abbe number of 2.9, which doesn't count, since the crystal absorbs at or near those wavelengths.", "Sunlight (AM1.5G) offers 30.8 mA/cm² above the band gap of 1.45 eV, of which a film 500 nm thick on a mirror, with no reflection at its front, absorbs 16.7. With only the radiative loss of a perfect absorber with that gap, a film's efficiency would be 17.5%.", "The remaining notes are on the crystal's structure and ground state.", "Without spin–orbit coupling, a narrow gap in r²SCAN of a compound of Sb, Te, Hg or Tl can be too wide as well as too narrow."]}, "run_times": {"this_property": ["HSE06 single point with band energies (24 atoms, 36 k-points, bands at 7 k-points): 70 s on 32 vCPUs (AMD EPYC).", "r²SCAN single point with independent-particle optics (24 atoms, 48 k-points, 24-point k-mesh for the optics, 376 bands, k·p interpolation between the k-points): 1.8 min on 16 vCPUs (AMD EPYC).", "r²SCAN single point with independent-particle optics (24 atoms, 48 k-points, 1 k-point for the optics, 114 empty bands): 55 s on 16 vCPUs (AMD EPYC).", "Together these used 81 vCPU-minutes."]}}